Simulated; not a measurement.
{"film": "amorphous sp²-bonded BN", "guest": "W", "charge": "0", "method": "Plane-wave PAW DFT in our DFT code, at Γ, in fixed periodic cells with one added atom of the guest. Many starts were proposed by a learned potential, and r²SCAN found every structure here, with a cutoff of 330 eV, coarse grids and a held total spin. Energies are single points at those structures, with a free spin and the program's search for lower electronic states, in r²SCAN, r²SCAN+rVV10 and PBEsol at 570 eV, and in HSE06 and DD-PBE0 at 510 eV. (The cutoffs are smooth, and the program's warnings quote their upper ends, 10% higher.) Another method may prefer another site, spin or path than r²SCAN's. DD-PBE0 is PBE0 with 1/ε∞ of exact exchange, here 0.27. A full shell with a wide gap was tested for a magnetic state only in r²SCAN. There is no spin–orbit coupling, and no thermal or zero-point term. A cell's highest filled and lowest empty Kohn–Sham levels are given where they lie at the guest, shifted for its images, which can put them outside the gap.", "cells": "The film is modelled by 5 periodic cells, with no surface, which were chosen from 12 for a low energy and a wide gap. Each was built from chosen groups, with no dangling bond, by Wooten, Winer and Weaire's bond switching on our own rough springs, at a chosen 2.1 g/cm³, so its chemistry is assumed, and a deposited film has more defects. The learned potential PET-MAD-S 1.6 then relaxed each, with or without a brief anneal, and kept whichever of 20 or more local disturbances lowered it, and r²SCAN+rVV10 relaxed it to zero stress. This record uses 3 of them.", "check_against_measurements": "This film and charge haven't been checked. In the method's main check, which it missed, singly charged ions' barriers in SiO₂ and As₂Se₃ were about a quarter too low. Six looser comparisons were from 56% too low to 31% too high, and four disputed or doubtful measurements were missed by factors of 2 to 9.", "known_errors": "Cells' barriers scatter by a median 21% of their mean. A missed chain leaves a barrier too high, and a missed site too low. Searched twice as hard from another seed, 11 barriers under 2.8 eV moved by a mean of 7% (37% at worst). Higher ones are usually too high: 11 moved by a mean of 12% (39% at worst), mostly downwards. The RPA, at r²SCAN's structures, differed from 113 full shells' barriers by a mean of 4%, and VASP's r²SCAN from 14 barriers by 1%. In cells four times as large, 9 barriers at charge +1 moved by a mean of 1.4%, and 3 other saddles weren't found again. Real films have rarer and deeper traps, and other defects, than a few small cells do.", "film_alone": {"atoms_in_a_cell": {"B": 66, "N": 66}, "density_g_per_cm3": 2.14, "r²SCAN_permittivity_at_Γ_as_a_median_of_three_cells": {"static": 5.74, "optical": 3.69}, "gap_at_Γ_eV": {"r²SCAN": 2.53, "r²SCAN+rVV10": 2.5, "PBEsol": 1.99, "HSE06": 3.39, "DD-PBE0": 4.33}, "flaws_summed_over_these_cells": {"B with 4 bonds": 2}}, "definitions": "A cell's barrier is the highest top on the lowest chain of hops found that takes the guest from its lowest site to a site at least 10 Å away, and counts from the lowest site. The search, in r²SCAN, pulled the guest from the low sites in many directions, ran elastic bands between some of them, converged the saddles that mattered, and relaxed to both sides of each. The other methods were run only at the first site and r²SCAN's one or two highest tops, so they can miss their own highest. It's that atom's own barrier, with no field and no other defect. The charge is the whole cell's, and the barrier has no correction for its images. The film's strain energy is that of its atoms as they stand, with the guest taken away, over the untouched film. Its lasting change compares the last site with the first, each emptied and relaxed. Two of the film's atoms count as bonded up to 0.33 Å over their covalent radii's sum, unless both are Si, Ge, B or P and they share two or more N, O or C neighbours. A bond is listed as broken or made only if their distance also changes by over 0.5 Å, and a metal's contacts with metals, Si or Ge aren't listed.", "this_charge's_mean_energy_over_the_stablest_at_mid-gap_eV": {"r²SCAN": 0.0, "HSE06": 0.21}, "methods_spread_percent_of_r²SCAN's": 12, "methods_agree_on_the_cells'_order": true, "rates": {"about": "log₁₀ of the rate a second of such a move, from each method's mean barrier, with an assumed prefactor of 10¹³ a second, no field, and the film and the charge unchanged. An error of 0.2 eV is 1.5 powers of ten at 400 °C.", "100 °C": {"r²SCAN": -45.3, "r²SCAN+rVV10": -45.8, "PBEsol": -38.7, "HSE06": -44.7, "DD-PBE0": -45.3, "r²SCAN's_slowest_and_fastest_cells": [-54.1, -34.0]}, "400 °C": {"r²SCAN": -19.3, "r²SCAN+rVV10": -19.6, "PBEsol": -15.7, "HSE06": -19.0, "DD-PBE0": -19.3, "r²SCAN's_slowest_and_fastest_cells": [-24.2, -13.1]}}, "by_cell": {"cell 1": {"search": "4 paths that a learned potential proposed, 547 pulls (163 of them drawing together atoms of the film that had lost a bond) and 31 bands met 335 sites and 47 converged saddles, in 41,211 force calls, of which the last 801 gained little or nothing.", "r²SCAN": {"lowest_site": {"film's_bonds_changed": {"broken": {"B–N": 3}, "made": {"B–N": 4}}, "neighbours_Å": "N 2.10, B 2.22, B 2.28, N 2.30, B 2.88, N 2.92", "guest's_Bader_charge_e": 1.15, "cell's_moment_μB": 2.0, "guest's_Hirshfeld_moment_μB": 1.73, "lowest_empty_level": {"over_the_film's_valence_edge_eV": 1.85, "share_on_the_guest": 0.51}, "film's_strain_energy_eV": 3.1, "atoms_within_3.6_Å_of_the_guest_xyz": "N -1.85 -0.96 0.30; B 0.38 2.05 0.76; B -1.13 -0.85 1.79; N -0.95 1.36 -1.59; B 2.43 -1.08 1.11; N 2.72 0.36 1.00; B -1.64 -2.44 0.21; B -0.01 1.23 -2.81; N -0.50 -2.22 2.07; N 0.74 0.01 -3.02; N -0.38 3.13 0.15; N -0.78 -2.95 -0.85; B -0.91 2.83 -1.12; B -2.46 1.15 -1.74; B -3.11 -0.85 -0.47; N 1.48 2.44 1.61; N 1.83 -1.49 2.32; B 0.32 -1.40 -3.07; N 2.75 -1.99 -0.01; B 2.44 1.44 2.00; B 0.85 -2.53 2.27; N -1.94 -0.40 2.90; N -3.06 -0.19 -1.74"}, "highest_top": {"distance_from_the_lowest_site_Å": 6.1, "film's_bonds_changed_since_then": {"broken": {"B–N": 3}, "made": {"B–N": 3}}, "neighbours_Å": "N 2.08, N 2.16, B 2.16, B 2.27, N 2.29, B 2.29", "guest's_Bader_charge_e": 1.07, "cell's_moment_μB": 2.0, "guest's_Hirshfeld_moment_μB": 1.32, "highest_filled_level": {"over_the_film's_valence_edge_eV": 1.66, "share_on_the_guest": 0.47}, "lowest_empty_level": {"over_the_film's_valence_edge_eV": 2.48, "share_on_the_guest": 0.27}, "film's_strain_energy_eV": 2.38, "atoms_within_3.6_Å_of_the_guest_xyz": "N -1.74 -0.97 0.57; N -1.50 1.50 0.40; B 1.96 -0.28 -0.87; B -1.29 -1.68 -0.82; N 2.23 0.01 0.53; B -2.27 0.32 0.04; B -0.82 1.49 1.75; N 1.76 -1.67 -1.06; N 1.73 0.80 -1.84; N 0.50 2.01 1.90; B -1.40 -1.65 1.84; B 1.80 2.22 -1.45; B 2.91 1.28 0.44; N -0.71 -3.12 -0.55; B 2.75 -1.06 1.39; N 2.21 2.43 -0.07; B 1.87 -2.75 -0.10; N -0.93 -0.99 3.04; N -3.34 0.43 -0.92; B 1.46 3.00 1.07; N -2.50 -1.74 -1.75; B -2.12 2.81 0.20; N 2.24 -2.43 1.28; B 1.61 0.30 -3.20"}, "hops": [{"top_eV": 3.13, "neighbours_at_the_top_Å": "N 2.08, B 2.11, N 2.12", "next_site_eV": 1.1, "neighbours_there_Å": "N 2.08, B 2.12, N 2.13, B 2.23, N 2.35", "guest_moves_Å": 1.5, "film's_largest_move_Å": 1.2, "lesser_sites_passed": 2}, {"top_eV": 3.61, "neighbours_at_the_top_Å": "N 1.94, B 1.98, N 2.20, B 2.82, N 2.90, B 2.93", "next_site_eV": 2.92, "neighbours_there_Å": "B 2.09, N 2.12, N 2.18, N 2.23, N 2.26, B 2.28, B 2.32, B 2.44", "guest_moves_Å": 3.2, "film's_largest_move_Å": 1.0, "lesser_sites_passed": 3}, {"top_eV": 4.2, "neighbours_at_the_top_Å": "N 2.05, B 2.12, N 2.19, B 2.32, N 2.42", "next_site_eV": 3.15, "neighbours_there_Å": "N 2.17, N 2.19, N 2.26, B 2.29, B 2.31, B 2.32, B 2.34, N 2.35", "guest_moves_Å": 2.0, "film's_largest_move_Å": 0.4, "lesser_sites_passed": 1}, {"neighbours_at_the_top_Å": "N 2.08, N 2.16, B 2.16, B 2.27, N 2.29, B 2.29", "next_site_eV": 3.5, "neighbours_there_Å": "B 2.10, N 2.12, B 2.17, B 2.21, N 2.22, N 2.30", "guest_moves_Å": 2.3, "film's_largest_move_Å": 0.5, "lesser_sites_passed": 2}, {"top_eV": 4.31, "neighbours_at_the_top_Å": "N 2.12, N 2.17, B 2.22, B 2.37, B 2.79", "next_site_eV": 3.35, "neighbours_there_Å": "N 2.12, N 2.14, B 2.15, B 2.32, N 2.32", "guest_moves_Å": 2.3, "film's_largest_move_Å": 0.6, "lesser_sites_passed": 2}, {"top_eV": 4.01, "top_is": "the highest point of a pull or a band, as no saddle converged", "neighbours_at_the_top_Å": "N 2.14, B 2.26, N 2.31, N 2.32, B 2.38, B 2.45, B 2.79", "next_site_eV": 3.15, "neighbours_there_Å": "B 2.13, N 2.17, B 2.21, N 2.31, N 2.33, B 2.81", "guest_moves_Å": 3.0, "film's_largest_move_Å": 0.4, "lesser_sites_passed": 1}], "film's_bonds_changed_at_the_end": {"broken": {"B–N": 4}, "made": {"B–N": 3}}, "lasting_change_in_the_film_eV": -0.37}}, "cell 2": {"search": "6 paths that a learned potential proposed, 347 pulls (91 of them drawing together atoms of the film that had lost a bond) and 21 bands met 228 sites and 29 converged saddles, in 26,225 force calls, of which the last 7,987 gained little or nothing.", "r²SCAN": {"lowest_site": {"film's_bonds_changed": {"broken": {"B–N": 5}, "made": {"B–N": 3}}, "neighbours_Å": "N 2.10, N 2.15, N 2.17, B 2.19, B 2.24, N 2.31, B 2.33, B 2.34, N 2.42", "guest's_Bader_charge_e": 1.6, "cell's_moment_μB": 0, "highest_filled_level": {"over_the_film's_valence_edge_eV": 0.8, "share_on_the_guest": 0.34}, "lowest_empty_level": {"over_the_film's_valence_edge_eV": 2.33, "share_on_the_guest": 0.47}, "film's_strain_energy_eV": 3.43, "atoms_within_3.6_Å_of_the_guest_xyz": "N -1.29 -0.70 -1.50; N -0.13 1.34 -1.68; N -1.18 1.02 1.51; B -1.72 -0.34 1.31; B 0.93 2.00 0.39; N 1.46 -1.65 0.69; B 0.13 0.77 2.20; B 0.71 -1.14 1.91; N -0.80 -1.43 1.78; B -1.38 0.65 -1.96; N 0.01 2.98 1.03; B -1.20 -1.92 -2.19; B -1.35 2.52 1.33; N 2.15 2.48 -0.23; N -3.14 -0.67 1.20; B 1.18 -3.18 0.59; B -0.27 2.70 -2.22; B 2.91 -1.77 0.90"}, "highest_top": {"distance_from_the_lowest_site_Å": 9.5, "film's_bonds_changed_since_then": {"broken": {"B–N": 3}, "made": {"B–N": 4}}, "neighbours_Å": "N 1.97, B 2.02, B 2.13, N 2.19, B 2.21, N 2.29, N 2.39, B 2.56", "guest's_Bader_charge_e": 1.41, "cell's_moment_μB": 0, "highest_filled_level": {"over_the_film's_valence_edge_eV": 1.74, "share_on_the_guest": 0.34}, "film's_strain_energy_eV": 3.77, "atoms_within_3.6_Å_of_the_guest_xyz": "N -1.63 1.10 -0.15; B 0.94 -1.47 1.03; B 1.00 1.51 -1.13; N 0.95 0.32 -1.94; B -0.41 -0.26 -2.16; N -1.00 0.24 2.05; N 1.64 1.69 0.38; N 2.15 -0.63 0.92; B -1.96 0.86 1.24; B 0.83 -2.20 -1.01; N -0.38 -1.71 -1.88; B -1.63 1.65 -1.47; B 2.55 0.80 1.03; N -1.58 0.54 -2.52; B 2.04 -0.60 -2.27; B 2.93 -1.13 -0.22; N 2.25 -1.73 -1.38; N 0.71 -2.70 1.68; N 0.83 2.93 -1.38; B -1.67 -2.32 -1.95; B 1.73 3.02 -0.25; B -1.04 -0.14 3.40"}, "hops": [{"top_eV": 0.53, "neighbours_at_the_top_Å": "N 2.12, B 2.14, N 2.17, N 2.19, N 2.21, B 2.30, B 2.41", "next_site_eV": 0.08, "neighbours_there_Å": "B 2.08, N 2.15, N 2.17, N 2.19, N 2.19, B 2.25, B 2.37", "guest_moves_Å": 0.7, "film's_largest_move_Å": 0.7}, {"top_eV": 3.06, "neighbours_at_the_top_Å": "N 2.21, B 2.26, N 2.30, N 2.32", "next_site_eV": 1.34, "neighbours_there_Å": "B 2.02, N 2.07, N 2.15, N 2.29, B 2.31, N 2.64", "guest_moves_Å": 4.0, "film's_largest_move_Å": 1.0, "lesser_sites_passed": 3}, {"top_eV": 2.38, "neighbours_at_the_top_Å": "N 1.93, B 2.05, B 2.06, N 2.23, N 2.82, N 2.92", "next_site_eV": 0.84, "neighbours_there_Å": "B 2.19, N 2.23, N 2.25, B 2.26, B 2.31, N 2.35, N 2.38", "guest_moves_Å": 3.9, "film's_largest_move_Å": 0.9, "lesser_sites_passed": 5}, {"top_eV": 1.25, "neighbours_at_the_top_Å": "N 2.15, B 2.17, N 2.30, B 2.30, B 2.33, N 2.34, B 2.37, B 2.49", "next_site_eV": 0.63, "neighbours_there_Å": "B 1.96, N 1.98, N 2.24, B 2.34, N 2.34, N 2.42, B 2.42, B 2.59", "guest_moves_Å": 1.2, "film's_largest_move_Å": 0.7, "lesser_sites_passed": 2}, {"top_eV": 3.05, "neighbours_at_the_top_Å": "B 2.02, N 2.07, N 2.11, N 2.16, B 2.23, N 2.25, B 2.35", "next_site_eV": 2.58, "neighbours_there_Å": "B 1.99, N 2.04, N 2.15, N 2.19, B 2.23, B 2.26, N 2.28, B 2.39", "guest_moves_Å": 0.9, "film's_largest_move_Å": 1.2, "lesser_sites_passed": 1}, {"top_eV": 3.48, "neighbours_at_the_top_Å": "N 1.97, B 2.02, B 2.13, N 2.19, B 2.21, N 2.29, N 2.39, B 2.56", "next_site_eV": 2.09, "neighbours_there_Å": "N 1.98, B 2.00, N 2.04, B 2.09, N 2.23, N 2.24", "guest_moves_Å": 1.9, "film's_largest_move_Å": 1.1}], "film's_bonds_changed_at_the_end": {"broken": {"B–N": 3}, "made": {"B–N": 4}}, "lasting_change_in_the_film_eV": -1.28}}, "cell 3": {"search": "8 paths that a learned potential proposed, 343 pulls (120 of them drawing together atoms of the film that had lost a bond) and 15 bands met 199 sites and 37 converged saddles, in 24,637 force calls, of which the last 8,432 gained little or nothing.", "r²SCAN": {"lowest_site": {"film's_bonds_changed": {"broken": {"B–N": 6}, "made": {"B–N": 6, "B–B": 1}}, "neighbours_Å": "N 2.03, N 2.17, N 2.21, N 2.22, N 2.23, N 2.23, B 2.33, B 2.38", "guest's_Bader_charge_e": 1.66, "cell's_moment_μB": 0, "highest_filled_level": {"over_the_film's_valence_edge_eV": 0.78, "share_on_the_guest": 0.44}, "lowest_empty_level": {"over_the_film's_valence_edge_eV": 2.0, "share_on_the_guest": 0.43}, "film's_strain_energy_eV": 2.21, "atoms_within_3.6_Å_of_the_guest_xyz": "N 0.13 -0.85 1.84; N -1.11 1.35 -1.29; N -1.02 -1.96 0.08; N 0.97 0.38 -1.95; N 0.82 2.07 -0.04; N 2.19 -0.44 0.04; B 0.38 1.69 -1.56; B -1.63 0.03 -1.73; B -0.06 2.23 1.16; B -0.92 -1.76 1.56; B 2.12 -0.27 -1.44; B 2.73 0.49 1.11; B -2.46 -1.80 -0.36; B 1.14 -0.61 2.86; B -1.83 2.25 1.24; N -2.87 -0.72 -1.21; B -0.35 -3.25 -0.35; B -1.84 2.57 -0.97; B 2.82 -1.75 0.41; B 0.41 0.01 -3.33; N 2.31 0.24 2.49; N -1.22 -0.27 -3.18; B 1.97 2.93 -0.22"}, "highest_top": {"distance_from_the_lowest_site_Å": 7.3, "film's_bonds_changed_since_then": {"broken": {"B–N": 3}, "made": {"B–B": 1, "B–N": 4}}, "neighbours_Å": "N 1.86, B 2.14, N 2.17, N 2.20, N 2.28, B 2.38, B 2.41, N 2.52, B 2.87", "guest's_Bader_charge_e": 1.69, "cell's_moment_μB": 0, "highest_filled_level": {"over_the_film's_valence_edge_eV": 0.11, "share_on_the_guest": 0.32}, "lowest_empty_level": {"over_the_film's_valence_edge_eV": 0.88, "share_on_the_guest": 0.43}, "film's_strain_energy_eV": 5.34, "atoms_within_3.6_Å_of_the_guest_xyz": "N 0.92 -1.02 -1.25; B 0.46 -2.09 -0.16; N 1.16 -1.48 1.08; N -1.07 -1.89 -0.36; N -1.29 1.78 -0.62; B -2.13 -1.06 0.16; B 0.10 2.22 -0.94; N -1.83 -0.68 1.58; B 2.17 -0.28 -1.25; B -1.94 2.00 0.66; B 0.42 2.47 1.40; B 0.67 -1.44 2.43; N -1.64 0.13 -2.48; N 0.96 2.91 0.08; B -1.98 1.40 -1.87; N 1.20 1.71 2.30; N 3.19 -0.50 -0.25; B 0.96 1.18 -2.90; N -1.04 2.68 1.61; N 2.21 0.65 -2.36; B 2.81 -1.43 1.00; N -3.19 -0.59 -0.68; B -2.54 0.49 2.13; N 0.35 2.39 -2.37; B -1.49 -2.80 -1.49; B 0.67 0.81 3.37; N -3.14 1.30 1.05; N 1.27 -0.51 3.32; B -1.74 -1.93 2.48"}, "hops": [{"top_eV": 2.57, "neighbours_at_the_top_Å": "N 1.95, N 2.15, B 2.18, N 2.18, B 2.23, N 2.33, N 2.68", "next_site_eV": 1.56, "neighbours_there_Å": "N 1.95, B 2.07, B 2.09, N 2.10, N 2.17, N 2.20, N 2.23", "guest_moves_Å": 1.7, "film's_largest_move_Å": 0.4}, {"top_eV": 4.71, "top_is": "the highest point of a pull or a band, as no saddle converged", "neighbours_at_the_top_Å": "B 2.18, N 2.18, N 2.27, N 2.27, N 2.29, N 2.49, N 2.80", "next_site_eV": 2.62, "neighbours_there_Å": "N 2.04, B 2.07, N 2.09, N 2.22, N 2.24, N 2.25", "guest_moves_Å": 4.2, "film's_largest_move_Å": 0.8, "lesser_sites_passed": 5}, {"top_eV": 4.97, "neighbours_at_the_top_Å": "N 1.86, B 2.14, N 2.17, N 2.20, N 2.28, B 2.38, B 2.41, N 2.52, B 2.87", "next_site_eV": 3.36, "neighbours_there_Å": "N 2.02, B 2.13, N 2.16, N 2.22, B 2.22, N 2.26, N 2.48, B 2.48", "guest_moves_Å": 3.6, "film's_largest_move_Å": 1.8, "lesser_sites_passed": 2}, {"neighbours_at_the_top_Å": "N 2.03, N 2.14, B 2.14, N 2.20, N 2.30, B 2.35, N 2.38", "next_site_eV": 1.88, "neighbours_there_Å": "N 2.04, N 2.17, N 2.18, B 2.20, N 2.33, N 2.33, N 2.36, B 2.38", "guest_moves_Å": 2.1, "film's_largest_move_Å": 1.8, "lesser_sites_passed": 3}, {"top_eV": 3.34, "top_is": "the highest point of a pull or a band, as no saddle converged", "neighbours_at_the_top_Å": "N 1.89, N 2.22, B 2.24, N 2.28, N 2.47", "next_site_eV": 2.33, "neighbours_there_Å": "N 2.08, N 2.18, B 2.19, B 2.23, N 2.23, N 2.32, N 2.37, N 2.47", "guest_moves_Å": 1.7, "film's_largest_move_Å": 0.9, "lesser_sites_passed": 1}, {"top_eV": 4.06, "neighbours_at_the_top_Å": "N 1.96, N 2.19, B 2.21, B 2.34, N 2.54, N 2.71", "next_site_eV": 2.1, "neighbours_there_Å": "N 1.93, N 1.95, B 2.02, B 2.19, N 2.19", "guest_moves_Å": 3.9, "film's_largest_move_Å": 0.7, "lesser_sites_passed": 3}], "film's_bonds_changed_at_the_end": {"broken": {"B–N": 2}, "made": {"B–N": 2}}, "lasting_change_in_the_film_eV": 0.1}}}, "doubts": ["Some of these results are doubtful; see the notes after them."], "notes_on_the_results": {"doubts": ["The search in cell 1 was still finding lower chains or sites near its end."]}, "run_times": ["further relaxations at one charge, in r²SCAN at the searches' cutoff, in our DFT code, 3 runs (133 atoms): 116 to 263 s each on one H100.", "a stretch of the search for hops, in r²SCAN at the searches' cutoff, in our DFT code, 8 runs (133 atoms): 381 to 4,226 s each on one H100.", "searches for saddles and their ends with a learned potential, and not DFT, 6 runs (133 atoms): 762 to 913 s each on one shared H100.", "saddles from proposed paths, in r²SCAN at the searches' cutoff, in our DFT code, 3 runs (133 atoms): 247 to 405 s each on one H100.", "bands that could complete a lower chain, in r²SCAN at the searches' cutoff, in our DFT code, 4 runs (133 atoms): 55 to 169 s each on one H100.", "single points in r²SCAN, with the search for lower states, in our DFT code, 12 runs (132 to 133 atoms): 85 to 1,710 s each on 8 vCPUs (AMD EPYC 9755).", "single points in r²SCAN, then r²SCAN+rVV10, then PBEsol, with the search for lower states, in our DFT code, 6 runs (133 atoms): 160 to 511 s each on 8 vCPUs (AMD EPYC 9755).", "single points in HSE06, then DD-PBE0, with the search for lower states, in our DFT code, 6 runs (133 atoms): 28 to 52 s each on one H100.", "relaxations of the film with the guest taken out, in r²SCAN at the searches' cutoff, in our DFT code, 3 runs (132 atoms): 455 to 582 s each on 4 vCPUs (AMD EPYC 9755)."]}